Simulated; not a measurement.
{"step": "CH3* → CH2* + H*", "covered_by": "CH3*, 8 in the cell, or 7.6 a nm²", "face": "δ-Ni₂Si(100)", "about": "Part of a network of reactions for the thermal atomic layer deposition of Ni2Si on itself. The slab was cut from the crystal at rev-vdW-DF2's lattice (a = 5.016, b = 3.715, c = 7.040 Å), and is 6.9 Å thick, with its lowest 44% of atoms held and Ni outermost. In rev-vdW-DF2 it had the lowest surface energy, by only 1 to 3%, of 57 endings of 9 low-index faces that aren't polar, each in its smallest cell, at chemical potentials midway between those of the film's equilibria with its two neighbouring solids. In rev-vdW-DF2's tests of this slab with Cl, CO and an adatom, a finer k-mesh than the energies' moved an energy of adsorption by up to 0.007 eV (0.5%), a wider cell (where the site was the same) by 0.009 eV (0.7%), and more held layers by 0.07 eV (5.0%), where the percentages are of those energies' mean size. The film is taken to be this form of the crystal, though it may grow in another, or be amorphous.", "method": "Plane-wave PAW DFT in our DFT code. rev-vdW-DF2 made the structures and vibrations, from starts that learned potentials proposed, and r²SCAN+rVV10, optB88-vdW and RPBE are single points on those structures. optB88-vdW is close kin to rev-vdW-DF2, so their agreement shows little. RPBE has no dispersion, so it binds large fragments too weakly, to the slab and to each other. A star marks what is adsorbed. Energies are electronic, with no zero-point energy unless they say so. PET-MAD ran with D3 dispersion. The slab is Ni48Si24, with its lowest 32 atoms held, in a cell of 1.05 nm² by 22.5 Å, with a dipole correction. Its k-mesh is 2×2 shifted for structures and 3×3 for energies, which are extrapolated from a Gaussian smearing of 0.2 eV. Each energy had a search for lower electronic states. rev-vdW-DF2's also tested for a magnet, and the other methods have spin only where it found one. In a bond or a structure the slab's atoms are marked (s) and the layer's (l), and z is from the slab's highest atom under the layer alone. Atoms count as bonded within 1.22 times the sum of their covalent radii plus 0.1 Å, and hollows of different stacking aren't told apart. Wavenumbers are with the slab held still, so by the reduced mass the stretch of a bond to one of its atoms is too low, by up to about half where that atom is much the lighter. The layer is held still too, so the stretch of a heavy atom's bond to one of its light atoms can be several times too low. The layer's copies are spectators, and whatever the equation names is added to them. Every structure has that same count, which stay whole on the slab but are arranged anew, and its energy is taken against the layer alone, as its own search arranged it, which needn't be the lowest way. What is added can squeeze the spectators into the rest of a small cell, which can cost more than on a wide face at this coverage. Only a metal atom that is added, bare or in a complex, may bond to spectators, and not if one of its ligands is their like. Any other bond to one counts as another species, and so as another step. Whether such a layer would form, or last at a process's temperature, isn't tested here. Each reactant and product is at its lowest found, in a cell of its own with the whole layer.", "the_layer_alone_in_rev-vdW-DF2": {"copies_by_their_bonds": {"C to 1 Ni and 1 Si": 4, "C to 2 Ni": 2, "C to 1 Ni": 2}}, "search": "The learned potential PET-MAD began 18 scans and 40 guesses with the bonds half made, tried tops in 64 further arrangements of the spectators, and refined the lowest. DFT tried 3 of its lowest paths, and a lower one may exist. Moves between sites, of the spectators too, are taken to be faster than the step.", "known_errors": ["Against 15 barriers of small molecules on Ru, Rh, Ir and NiAl, derived from measurements (three are those of functionals that match molecular beams, one of them RPBE), the mean absolute error was 0.41 eV (46% of the mean size) in rev-vdW-DF2, 0.50 (55%) in r²SCAN+rVV10, 0.35 (39%) in optB88-vdW and 0.16 (18%) in RPBE. On average rev-vdW-DF2 put the 7 from the gas 0.56 eV (77%) too low, the 5 splittings on the surface 0.29 eV (31%) too low and the 3 recombinations 0.28 eV (22%) too high. In rev-vdW-DF2, 29 differences between them of over 0.2 eV (0.87 on average) were 58% off, and 86% had the right sign. So rev-vdW-DF2 missed our pass mark (0.2 eV and 25%, with differences under 50% off and 85% right in sign). RPBE met it. Trends between faces are barely tested. No measured case had a halogen, a precursor or a large ligand, or was on Mo or a silicide.", "That check is of clean faces. Among spectators only two values were checked, water's binding among O on Ru and CO's barrier to burning among O on Rh (with 0.44 of a layer, against the measured 0.5), and the mean absolute error was 0.18 eV (20% of the mean size) in rev-vdW-DF2, 0.33 (37%) in r²SCAN+rVV10, 0.18 (21%) in optB88-vdW and 0.27 (30%) in RPBE. These are too few for a pass.", "A lower arrangement may exist. A fragment that is no step's reactant has seldom had such a start.", "Of 161 random states and tops on covered faces, a search twice as long from another seed found one lower by over 0.1 eV for 29 (18%), by 1.12 eV at most, and only a higher one for 25. It found one for 1 of the 2 that had none.", "In 14 random cases with no spin in the narrower cells, VASP's r²SCAN+rVV10 gave the saddles' heights over their two ends within 0.008 eV of this program's on average (1.0% of their mean size), and 0.04 eV at worst."], "outcome": "The top is a saddle that was converged on DFT's forces, with a negative curvature along its mode. DFT relaxations from its two sides gave the structures before and after it. Those could stop at 0.05 eV/Å, so either may be a shelf and no true minimum.", "top_above_the_reactants_eV": {"covered": {"rev-vdW-DF2": 0.6, "r²SCAN+rVV10": 0.62, "optB88-vdW": 0.66, "RPBE": 0.63, "range": "0.06 eV, 10% of their mean size (0.06 eV without RPBE)"}, "clean": {"rev-vdW-DF2": 0.73, "r²SCAN+rVV10": 0.77, "optB88-vdW": 0.74, "RPBE": 0.78}}, "top_above_the_products_eV": {"covered": {"rev-vdW-DF2": 0.31, "r²SCAN+rVV10": 0.36, "optB88-vdW": 0.27, "RPBE": 0.28, "range": "0.09 eV, 30% of their mean size (0.09 eV without RPBE)"}, "clean": {"rev-vdW-DF2": 0.27, "r²SCAN+rVV10": 0.29, "optB88-vdW": 0.25, "RPBE": 0.31}}, "reaction_energy_eV": {"covered": {"rev-vdW-DF2": 0.29, "r²SCAN+rVV10": 0.26, "optB88-vdW": 0.39, "RPBE": 0.36, "range": "0.13 eV, 40% of their mean size (0.13 eV without RPBE)", "signs": "agree"}, "clean": {"rev-vdW-DF2": 0.46, "r²SCAN+rVV10": 0.48, "optB88-vdW": 0.49, "RPBE": 0.47}}, "rise_of_the_top_from_the_clean_face_eV": {"rev-vdW-DF2": 1.13, "r²SCAN+rVV10": 1.16, "optB88-vdW": 1.11, "RPBE": 1.45, "range": "0.34 eV, 28% of their mean size (0.05 eV without RPBE)", "signs": "agree"}, "rates": {"about": "By transition-state theory, at kT/h over the highest in free energy of the top and the two sides, with no tunnelling, diffusion or count of equivalent paths. Where two fragments meet, a constant is per site, and is to be multiplied by both coverages. The adsorbate's atoms vibrate harmonically on a rigid slab, with imaginary modes and those under 50 cm⁻¹ raised to that, which understates the entropy of what is loosely bound. They leave out the layer's own vibrations and the entropy of its arrangements.", "°C": [200, 300, 400], "forward": {"rev-vdW-DF2_zero_point_change_to_the_top_eV": -0.13, "rev-vdW-DF2_prefactor_over_the_top_at_300_°C_per_s": "6.1e+12", "log10_rate_constant_per_s": {"rev-vdW-DF2": [7.8, 8.7, 9.3], "r²SCAN+rVV10": [7.5, 8.5, 9.2], "optB88-vdW": [7.1, 8.2, 8.9], "RPBE": [7.4, 8.4, 9.1], "range": [0.7, 0.5, 0.4], "range_without_RPBE": [0.7, 0.5, 0.4]}}, "backward": {"rev-vdW-DF2_zero_point_change_to_the_top_eV": -0.01, "rev-vdW-DF2_prefactor_over_the_top_at_300_°C_per_s": "8.4e+12", "log10_rate_constant_per_s": {"rev-vdW-DF2": [9.7, 10.3, 10.7], "r²SCAN+rVV10": [9.2, 9.9, 10.4], "optB88-vdW": [10.1, 10.6, 11.0], "RPBE": [10.1, 10.6, 11.0], "range": [0.9, 0.7, 0.6], "range_without_RPBE": [0.9, 0.7, 0.6]}}}, "in_rev-vdW-DF2": {"apart": {"CH3*": "C to 1 Ni and 1 Si", "CH2*": "C to 2 Ni and 1 Si", "H*": "H to 2 Ni"}, "along_the_path": {"before": {"eV_against_the_top_on_the_structures_mesh": -0.6, "parting_C1–H3_Å": 1.13, "bonded": "C to 1 Ni and 1 Si"}, "top": {"eV_against_the_top_on_the_structures_mesh": 0.0, "parting_C1–H3_Å": 1.7, "bonded": "C to 1 Ni and 1 Si; H to 1 Ni"}, "after": {"eV_against_the_top_on_the_structures_mesh": -0.19, "parting_C1–H3_Å": 2.31, "bonded": "C to 1 Ni and 1 Si; H to 2 Ni"}}, "at_the_top": {"bonds_to_the_slab_Å": {"C1–Si(s)": [1.88], "C1–Ni(s)": [2.01], "H3–Ni(s)": [1.52]}, "own_bonds_Å": {"C1–H2": 1.1, "C1–H4": 1.1}, "bader_charge_e": -0.81, "bader_charges_e": {"C1": -0.83, "H2": 0.03, "H3": -0.03, "H4": 0.02}, "work_function_eV": {"the_layer_alone": 4.36, "with_it": 4.49}, "wavenumbers_cm-1": "931i 229 389 457 569 651 852 913 1334 1814 2983 3053", "to_the_nearest_spectators_Å": ["H4–H(l) 1.94", "H4–H(l) 2.01", "H2–H(l) 2.06"], "structure_Å": "C1 0.00 0.00 0.85; H2 0.69 -0.65 1.39; H3 -1.21 -1.18 0.67; H4 -0.60 0.58 1.55; Si(s) 0.74 0.94 -0.60; Ni(s) -0.88 -0.82 -0.76; H(l) -2.51 0.91 1.37; H(l) -1.31 2.46 1.49; H(l) 2.34 -1.85 1.70"}}, "run_times": ["a search for a fragment's layers with the learned potential PET-MAD (128 atoms): 4,449 s on 16 vCPUs (AMD EPYC).", "anneals by molecular dynamics, and relaxations with a learned potential, and not DFT (104 atoms): 88 s on one shared H100.", "relaxations with a learned potential, and not DFT (104 atoms): 2 s on one shared H100.", "rev-vdW-DF2 relaxation of a slab in our DFT code, 5 runs (104 atoms): 66 to 269 s each on 16 vCPUs (AMD EPYC).", "rev-vdW-DF2 single point on a slab in our DFT code, with a search for lower electronic states, 3 runs (104 to 108 atoms): 40 to 353 s each on 16 vCPUs (AMD EPYC, Intel Xeon).", "a search for a fragment's poses with the learned potential PET-MAD (76 atoms): 157 s on 16 vCPUs (AMD EPYC).", "a search for a step's saddles with the learned potential PET-MAD, 2 runs (76 to 108 atoms): 580 to 1,390 s each on 16 vCPUs (AMD EPYC).", "a search for a fragment's poses among spectators with the learned potential PET-MAD (108 atoms): 398 s on 16 vCPUs (Intel Xeon).", "rev-vdW-DF2 search for a saddle and its ends in our DFT code, with the learned potential PET-MAD choosing the steps (108 atoms): 1,343 s on 16 vCPUs (Intel Xeon).", "r²SCAN+rVV10 single point on a slab in our DFT code, with a search for lower electronic states, 2 runs (104 to 108 atoms): 137 to 223 s each on 16 vCPUs (AMD EPYC).", "optB88-vdW single point on a slab in our DFT code, with a search for lower electronic states, 2 runs (104 to 108 atoms): 72 to 74 s each on 16 vCPUs (AMD EPYC, Intel Xeon).", "RPBE single point on a slab in our DFT code, with a search for lower electronic states, 2 runs (104 to 108 atoms): 50 to 54 s each on 16 vCPUs (AMD EPYC, Intel Xeon).", "rev-vdW-DF2 force constants of an adsorbate by finite differences in our DFT code (108 atoms): 379 s on 16 vCPUs (AMD EPYC)."]}